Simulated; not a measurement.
{"material": "amorphous B₇₅Si₂₅ at 2.494 g/cm³", "nominal_atomic_percent": {"B": 75.0, "Si": 25.0}, "how_its_cells_were_made": "Learned potentials (NEPs) cooled 6 melts of about 100 atoms (starting temperature 2200 to 2600 K) at 4.8 to 21 K/ps, at the stated density. Of several coolings of each, the amorphous one of lowest energy was annealed by the learned potential PET-MAD. The amorphous ones were 6 from NEP89. VASP, in r²SCAN+rVV10 without spin, then relaxed each glass's atoms at 0 K. Springs hindered gas molecules from forming while it was hot. The density is an input. So fast a quench leaves far more dangling bonds than a real film has, and the composition may really crystallise or unmix.", "cell": "Number 5 of 6. One cell's values scatter about the glass's.", "atoms_in_the_cell": {"B": 74, "Si": 25}, "structure": {"method": "A learned potential's quench, last relaxed in r²SCAN+rVV10 by our DFT code.", "cubic_cell_side_angstrom": 10.0, "positions_angstrom": {"B": [[2.73, 4.8, 1.35], [6.08, 1.06, 6.44], [4.34, 1.94, 2.21], [9.98, 3.73, 2.55], [5.92, 5.77, 9.46], [7.42, 3.43, 3.96], [7.07, 4.0, 7.21], [0.93, 2.44, 6.12], [8.26, 7.91, 4.55], [3.25, 1.43, 7.47], [7.68, 5.15, 3.68], [0.2, 1.29, 7.2], [8.05, 9.57, 4.06], [1.04, 8.72, 9.19], [4.96, 6.68, 5.43], [9.09, 4.12, 4.07], [6.64, 4.33, 2.56], [7.32, 8.31, 3.14], [9.16, 4.53, 1.17], [4.86, 1.13, 7.69], [5.07, 6.43, 0.69], [8.29, 9.09, 5.73], [4.12, 5.92, 4.0], [5.2, 0.22, 9.06], [2.84, 6.93, 3.39], [8.64, 0.95, 7.9], [4.52, 5.87, 7.09], [2.71, 3.48, 0.33], [4.37, 7.61, 3.94], [5.15, 8.08, 1.11], [2.47, 5.49, 4.32], [3.39, 2.69, 3.42], [3.6, 5.15, 5.67], [7.12, 6.57, 8.48], [7.49, 5.74, 7.01], [7.84, 5.48, 1.91], [1.76, 7.15, 6.81], [1.63, 7.09, 4.77], [8.82, 4.71, 7.2], [7.45, 9.91, 7.0], [5.97, 5.21, 7.87], [6.55, 7.43, 9.96], [6.54, 0.66, 0.23], [7.32, 2.73, 2.37], [5.49, 8.33, 2.84], [8.8, 6.22, 8.13], [2.72, 5.58, 7.31], [2.77, 8.39, 4.24], [3.45, 6.98, 8.04], [3.61, 3.48, 1.85], [1.72, 2.37, 7.61], [9.29, 5.34, 2.83], [6.88, 0.15, 5.27], [4.09, 9.17, 0.05], [4.05, 8.48, 5.54], [3.86, 2.23, 0.52], [4.75, 7.6, 6.96], [3.21, 8.43, 7.15], [5.25, 1.93, 9.49], [3.66, 7.38, 0.02], [8.84, 2.58, 3.25], [0.3, 9.99, 0.17], [2.8, 8.48, 8.98], [6.43, 9.74, 3.52], [9.27, 9.62, 7.04], [2.15, 8.6, 5.8], [8.81, 2.79, 1.45], [5.96, 9.08, 9.95], [7.5, 3.96, 1.08], [2.55, 2.02, 6.08], [3.62, 0.99, 3.54], [2.55, 9.77, 3.3], [3.62, 9.87, 8.2], [1.74, 5.6, 5.85]], "Si": [[0.17, 4.25, 5.77], [6.38, 3.6, 9.27], [9.85, 6.92, 3.93], [2.35, 6.74, 1.44], [7.94, 7.43, 1.4], [9.8, 4.78, 9.22], [4.85, 5.14, 2.3], [1.89, 3.97, 3.08], [3.32, 0.36, 1.44], [7.01, 6.42, 5.12], [6.34, 8.42, 7.93], [1.97, 4.14, 8.58], [0.89, 9.94, 2.16], [4.0, 3.22, 5.25], [0.27, 7.9, 0.91], [8.58, 2.9, 8.19], [6.15, 1.19, 2.13], [9.56, 0.8, 3.8], [8.53, 1.1, 0.08], [0.05, 7.78, 7.73], [1.53, 1.77, 0.67], [1.16, 0.45, 5.5], [4.87, 0.14, 4.9], [6.35, 2.92, 5.64], [1.66, 0.6, 8.67]]}}, "density": {"method": "It's an input.", "g_per_cm3": 2.49}, "pressure": {"method": "The static pressure at that density, in r²SCAN+rVV10 by our DFT code.", "known_error": "It was within 1.5 GPa of VASP's in 19 films. It depends on the quench, and isn't a prediction of a deposited film's stress.", "gpa": 0.5}, "thermal_conductivity": {"method": "Calculated by the harmonic theory of Allen and Feldman, in r²SCAN+rVV10 without spin, by our plane-wave PAW DFT code. That relaxed the cell's atoms again at its volume, to 0.003 eV/Å, and found its force constants by perturbation theory, at 500 eV and the k-point (¼, ¼, ¼). They were interpolated to 4×4×4 wavevectors. The long-ranged forces of the Born charges are left out in this cell, where the filled and empty levels at that k-point, which may be a defect's, lie within 0.5 eV, and the levels there are smeared by 0.05 eV. A mode's diffusivity sums its couplings to the others by the heat flux, and we gave that sum's delta function a Gaussian's standard deviation of 1.8 meV, which is four spacings of the lower half of the modes. The modes have Bose–Einstein statistics, and the structure is frozen at every temperature. Anharmonicity, the long free paths of sound waves, any electrons' heat and a film's interfaces are left out.", "known_error": "It failed its check, and can read far too low. For 17 films of silicon nitride, silicon and carbon at room temperature, it gave a median 0.7 of the measured value, and 0.4 to 1.0 for eight in ten. It told them apart no better than one constant does. Hydrogenated silicon came out at a third of the measured value, and a bulk diamond-like carbon at under a tenth. Three carbon films read 0.8 to 1.5 at room temperature, and 0.4 to 0.9 at 100 K.", "cautions": ["Some of these results are doubtful; see the notes after them."], "at_300_k_w_per_m_k": 1.06, "along_x_y_and_z_at_300_k_w_per_m_k": [1.03, 1.12, 1.02], "by_temperature_w_per_m_k": {"100 K": 0.45, "150 K": 0.696, "200 K": 0.865, "250 K": 0.98, "300 K": 1.06, "400 K": 1.15, "500 K": 1.21, "600 K": 1.24}, "notes_on_the_results": {"cautions": ["In this cell, halving or doubling the Gaussian changes the value at 300 K by 12%.", "In this cell, halving or doubling the Gaussian changes the value at 100 K by 26%."]}}, "run_times": ["r²SCAN+rVV10 relaxation, perturbation theory and Allen–Feldman sums in our DFT code (99 atoms): 293 s on 16 vCPUs (AMD EPYC)."]}